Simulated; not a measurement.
{"formula": "K3Co(CN)6", "space_group": "P2_1/c", "property": "spin–orbit splittings at the band edges", "method": {"name": "r²SCAN with spin–orbit coupling", "program": "dft", "known_error": "In our tests on 11 semiconductors with no atom heavier than tellurium, r²SCAN's split-off energies were typically 5% under the measured ones (in Carrier and Wei, arXiv:cond-mat/0403409), while its gaps are usually too narrow, and its spin splittings have had only one test against measurement (Sakano et al., arXiv:1205.3005)."}, "notes": ["The bands, and so the gap, were made self-consistent with spin–orbit coupling, with no atom moved.", "The crystal has an inversion, which with time reversal keeps every level twofold, so no band's spins are split.", "Coordinates of k are in the reciprocal axes of the conventional cell.", "The remaining notes are on the crystal's structure and ground state.", "The gap in r²SCAN is typically 20 to 30% too narrow, by our tests.", "r²SCAN puts the magnetic metals Cr, Fe and Co too low in energy beside many of their compounds, so this crystal's energy above the hull may be too high."], "structure": {"cell": {"a": 7.006, "b": 10.321, "c": 8.328, "beta": 107.45}, "sites": [["K", "2a", 0, 0, 0], ["K", "4e", 0.4988, 0.2292, 0.875], ["Co", "2c", 0, 0, 0.5], ["C", "4e", 0.1196, 0.1637, 0.5272], ["C", "4e", 0.1812, 0.5554, 0.8876], ["C", "4e", 0.1825, 0.5507, 0.2053], ["N", "4e", 0.1999, 0.2362, 0.0471], ["N", "4e", 0.2922, 0.5896, 0.8166], ["N", "4e", 0.2947, 0.5807, 0.3337]], "relaxed_in": "r²SCAN", "starting_structure": "a calculated one from the Materials Project"}, "values": {"r²SCAN_gap_without_the_coupling_eV": 4.84, "r²SCAN_gap_with_the_coupling_eV": 4.82, "valence_top_at": "Γ", "conduction_bottom_at": "near k = (0.33, 0, −0.33)", "valence_spin_splitting_meV": 0, "valence_spin_splitting_coefficient_α_eV_Å": 0, "conduction_spin_splitting_meV": 0, "conduction_spin_splitting_coefficient_α_eV_Å": 0}, "ground_state": {"method": "r²SCAN", "program": "dft", "energy_above_hull_meV_per_atom": 49, "magnetic_order": "none"}, "notes_on_the_results": {"notes": ["Without the coupling, neither edge is a threefold level that lies clear of the other bands, so no split-off energy is given."]}, "run_times": {"this_property": ["r²SCAN+SOC single point with band energies (32 atoms, 20 k-points, with a search for the band edges over many further k-points): 37 s on 16 vCPUs (AMD EPYC)."]}}